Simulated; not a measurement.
{"film": "amorphous In–Zn oxide (In:Zn = 1:1)", "defect": "an oxygen vacancy", "series": "Oxygen vacancies in amorphous In–Zn oxide (In:Zn = 1:1), from site to site", "method": "Plane-wave PAW DFT in our DFT code, at the one k-point (¼, ¼, ¼) and at the film's own fixed lattice. r²SCAN found the structures, with the middle of a smooth cutoff at 330 eV in the searches and then at 540 eV. HSE06, DD-PBE0 and HISS are single points at those structures, at 510 eV. DD-PBE0 has 1/ε∞ = 0.248 of exact exchange, by the film's calculated ε∞, and HISS is a double range-separated hybrid. An even number of electrons was relaxed without spin, and then tested for a lower magnetic state in r²SCAN, but in the hybrids only at saddles with a narrow gap. \"HSE06, relaxed\" is no single point, but has each structure converged again in HSE06. At each charge DFT relaxed starting structures about the site, and for a full shell that stayed there a learned potential proposed more. The lowest form at the site was taken, which needn't be the lowest in the cell. Where hops were searched, it then settled, step by step, into any lower minimum that it reaches with its electrons kept, either over less than 0.2 eV or, if that minimum is no hop away, by a way no higher than its lowest hop. Values are for the settled form unless they say otherwise. A vacancy lies at that O site of the perfect film which is left over when all O are matched to those by the least movement, so it can move while trapped electrons stay on some of the same metals. An ionised one often settles at another site, and its main level then includes that move. Annealing, which wasn't done, would let an ionised one find lower sites and the glass close up further about it, and so raise its levels. A formation energy has the Fermi level at the conduction edge, counts O from ½O₂ and H from ½H₂ at rest, and has Kumagai and Oba's correction for a charge's images. A level (q/q′) is the Fermi level at which those charges tie. Levels are counted from the same method's conduction edge in the perfect cell, with its atoms at rest, so a negative one is in the gap and a positive one in the band. That edge is at Γ, from a 2×2×2 mesh. Electrons that spread over more than a quarter of the atoms are the band's, and give no value. Atoms' shares and charges, lengths and harmonic wavenumbers are r²SCAN's. A free energy adds the ideal gas and three modes for each atom that comes or goes, and no other change in the film's vibrations or edges. To see whether the glass itself had relaxed, each full shell's form was undone, with any missing O put back in the best of up to 25 holes. A form one hop away wasn't, and may include such a gain. It's the end of one of the lowest few hops, and others may end lower. In, Ga and Zn count as bonded to O within 2.65, 2.35 and 2.5 Å, and to H within 2.45, 2.2 and 2.25. A bond to O is broken or made if it passes that by 0.15 Å on both sides. Coordinates are in Å from the O, the vacant site, the H or the middle of two H.", "film's_making": "The film is modelled by 7 cubic, periodic and stoichiometric cells of 162 atoms, with no surface and no hydrogen of their own. A learned potential cooled each from a melt, at 10 K/ps from 1,900 to 700 K, at no pressure. 5 more of this film's cells were dropped for beginning to crystallise. r²SCAN relaxed the cells to zero pressure, though a cube keeps a shear stress of about 1 GPa, and aged them: it put a vacancy (neutral, and +2) or a proton at each O, or a hydride beside each metal atom, relaxed, undid that and relaxed again, and kept any form that was over 0.04 eV lower with no O–O or metal–metal bond. A wider search can still find lower ones. A sputtered or ALD film isn't made so, and its structure may differ.", "known_errors": "At 34 sites r²SCAN's search was repeated with twice the effort and another seed. Of their 60 forms, 49 kept their energy within 0.05 eV. Seven came out lower, by up to 0.4 eV (about 30% of r²SCAN's gap), and four higher, by up to 0.75. Forms in five compositions were relaxed again in cells eight times as large, in r²SCAN at the lower cutoff and with no new search. Some bare vacancies then gave their electrons to the band, and fell by 0.4 to 1.5 eV (30% of r²SCAN's gap or more), so the small cell can hold forms that a film wouldn't. They were all three neutral ones whose filled level lay within 0.3 eV of the conduction edge, three of 13 from there to 0.7, and seven of nine at +1 within 0.6, but none of 13 deeper forms. With electrons kept at the defect, 39 levels moved by 0.05 eV (root mean square; 4% of that gap), and 81 formation energies by 0.06, but 20 others, in which more than five atoms move over 0.5 Å, by 0.18 (15%). At the same structures, 16 r²SCAN levels differed in VASP by 0.04 eV, and 40 formation energies by 0.07 (root mean squares; 3 and 5% of the gap). From each method's conduction edge, 29 levels lay on average 0.57 eV higher in r²SCAN than in the RPA with G₀W₀'s edge, and 0.40 higher in HSE06 (19 and 14% of G₀W₀'s gap). DD-PBE0's and HISS's differed from the RPA's by 2 and 5% of it (root mean squares), though their gaps are 17% wider. Where the ionised vacancy barely stays at its site, how far it settles depends on the search. ", "lab_check": "We found no measured thermodynamic level or formation energy of this defect in an amorphous film, so those and their trends with composition are unchecked. In crystalline ZnO, each method makes the vacancy deep, with no stable +1 charge, as is observed. Its filled level's depth there was 32% (1.0 eV) less than its absorption peak's energy in HSE06, which misses our bar of 0.8 eV, and 9 to 11% less in DD-PBE0 and HISS. With no bar set, 53 neutral vacancies' filled levels in amorphous InGaZnO₄ were compared with the mean optical depths of states in two sorts of transistor, which were put down to vacancies only by comparison with DFT. On average HSE06's were 17 and 31% too shallow, DD-PBE0's 36 and 13% too deep, and HISS's within 15%. HSE06's gap of amorphous InGaZnO₄ is 21% under measured ones, and DD-PBE0's and HISS's are 8 to 9% over.", "cell": {"atoms": "In36 Zn36 O90", "side_Å": 12.77, "film's_density_g/cm³": 6.32}, "site": "cell 2, site 93 (InZn3), an O that was chosen at random, apart from its cell's others", "that_O_in_the_perfect_film": {"its_metals_(and_how_many_O_each_has)": "Zn at 1.93 Å (4 O), Zn at 1.95 Å (4 O), In at 2.05 Å (5 O), Zn at 2.18 Å (5 O)", "Bader_charge_e": -1.27, "electron's_potential_energy_over_the_mean_at_O_eV": -0.06, "atoms_within_3.5_Å_xyz": "O 0.00 0.00 0.00; Zn 0.93 1.68 0.18; Zn -1.45 0.18 -1.30; In 1.32 -1.54 -0.32; Zn -1.42 -1.11 1.22; O -1.91 -1.69 -0.86; O 0.18 -2.35 1.63; O -0.69 2.74 0.86; O -2.82 0.39 0.94; O 2.27 1.70 -1.39; Zn 1.26 0.78 -2.85; O 2.90 -1.17 0.89; O -0.65 0.53 -3.15; O 2.08 1.82 1.75; O 1.93 -1.07 -2.44; Zn -1.96 1.73 2.11; O -2.61 1.69 -1.57"}, "cell's_gap_eV": {"r²SCAN": 0.89, "HSE06": 2.0, "DD-PBE0": 2.66, "HISS": 2.88, "HSE06, relaxed": 2.04}, "calculated_static_permittivity_in_the_correction": 14.6, "charges": [{"charge": "+2", "starting_structures": "29, of which 3 went to another place or bonding", "film's_change": {"furthest_move": "Zn by 1.29 Å", "move_over_0.5_Å": "3 Zn and 3 O", "bonds_broken": "2 In–O and 3 Zn–O", "bonds_made": "1 In–O and 5 Zn–O"}, "atoms_within_3.5_Å_xyz": "O -0.78 -1.42 -0.45; Zn -1.67 0.25 -0.92; In 1.31 -1.55 -0.42; Zn 1.08 1.95 0.05; O -0.69 2.54 0.74; O -2.90 0.43 0.73; Zn -1.20 -2.34 1.58; O -0.75 0.48 -2.95; O 2.21 1.62 -1.48; O 2.02 1.74 1.72; O 2.92 -1.06 0.68; O 0.66 -2.56 1.78; Zn 1.17 0.74 -2.93; Zn -2.00 1.53 2.08; O 1.87 -1.09 -2.51", "formation_energy_eV": {"r²SCAN": 2.35, "HSE06": 2.45, "DD-PBE0": 3.06, "HISS": 3.44, "HSE06, relaxed": 2.53}, "of_which_the_images'_correction_in_r²SCAN_eV": 0.33, "a_lower_form_one_hop_away": {"hop": "the vacancy moves", "barrier_in_r²SCAN_eV": 0.29, "formation_energy_eV": {"r²SCAN": 2.02, "HSE06": 2.04, "DD-PBE0": 2.65, "HISS": 2.85, "HSE06, relaxed": 2.12}}}, {"charge": "+1", "starting_structures": "6, of which 2 gave electrons to the conduction band", "trapped_electrons": {"of_the_highest_filled_level": "In with 4 O has 23% (and gains 0.42 e), Zn with 4 O has 7% (and gains 0.10 e), Zn with 4 O has 6% (and gains 0.09 e)", "closest_of_those_metals": "In–Zn at 3.22 Å, against 3.40 in the perfect film"}, "film's_change": {"furthest_move": "Zn by 0.78 Å", "move_over_0.5_Å": "1 Zn", "bonds_broken": "2 Zn–O", "bonds_made": "2 Zn–O"}, "trapped_electrons'_Kohn–Sham_level_eV": {"r²SCAN": -0.42, "HSE06": -0.97, "DD-PBE0": -1.6, "HISS": -1.5, "HSE06, relaxed": -1.0}, "formation_energy_eV": {"r²SCAN": 3.29, "HSE06": 3.33, "DD-PBE0": 3.65, "HISS": 4.11, "HSE06, relaxed": 3.37}, "of_which_the_images'_correction_in_r²SCAN_eV": 0.11}, {"charge": "0", "starting_structures": "35, of which 8 gave electrons to the conduction band", "trapped_electrons": {"of_the_highest_filled_level": "In with 4 O has 15% (and gains 0.59 e), Zn with 3 O has 11% (and gains 0.31 e), Zn with 3 O has 10% (and gains 0.24 e)", "closest_of_those_metals": "Zn–Zn at 2.76 Å, against 3.18 in the perfect film"}, "film's_change": {"furthest_move": "Zn by 0.79 Å", "move_over_0.5_Å": "1 Zn", "bonds_broken": "2 Zn–O", "bonds_made": "1 Zn–O"}, "atoms_within_3.5_Å_xyz": "In 1.06 -1.26 -0.27; Zn -1.24 0.19 -1.13; Zn 0.86 1.51 0.08; Zn -1.44 -0.95 2.01; O -1.88 -1.61 -1.03; O 0.08 -2.22 1.73; O -0.64 2.67 0.85; O -2.75 0.34 1.03; O 2.00 1.75 1.65; O 2.75 -1.21 0.90; O 2.27 1.71 -1.42; O -0.63 0.54 -3.13; Zn 1.29 0.80 -2.93; O -2.50 1.64 -1.47; O 1.94 -1.01 -2.56; Zn -1.97 1.80 2.11; O -0.86 0.62 3.27", "trapped_electrons'_Kohn–Sham_level_eV": {"r²SCAN": -0.57, "HSE06": -1.2, "DD-PBE0": -1.84, "HISS": -1.74, "HSE06, relaxed": -1.24}, "formation_energy_eV": {"r²SCAN": 3.1, "HSE06": 2.88, "DD-PBE0": 2.89, "HISS": 3.3, "HSE06, relaxed": 2.88}}], "level_(+2/0)_from_the_conduction_edge_eV": {"r²SCAN": 0.38, "HSE06": 0.21, "DD-PBE0": -0.09, "HISS": -0.07, "HSE06, relaxed": 0.18}, "that_level_with_the_lower_forms_one_hop_away_eV": {"r²SCAN": 0.54, "HSE06": 0.42, "DD-PBE0": 0.12, "HISS": 0.22, "HSE06, relaxed": 0.38}, "stable_charge_at_the_conduction_edge,_before_any_hop": {"r²SCAN": "+2", "HSE06": "+2", "DD-PBE0": "0", "HISS": "0", "HSE06, relaxed": "+2"}, "those_methods_agree_on_it": false, "levels_with_every_charge_at_the_chosen_site_eV": {"(+2/+1)": {"r²SCAN": 0.94, "HSE06": 0.88, "DD-PBE0": 0.58, "HISS": 0.67, "HSE06, relaxed": 0.84}, "(+1/0)": {"r²SCAN": -0.19, "HSE06": -0.45, "DD-PBE0": -0.75, "HISS": -0.81, "HSE06, relaxed": -0.49}}, "correlation_energy_U_there,_the_second_electron's_level_less_the_first's_eV": {"r²SCAN": -1.13, "HSE06": -1.32, "DD-PBE0": -1.33, "HISS": -1.48, "HSE06, relaxed": -1.33}, "notes": ["At charge +1, in r²SCAN, the highest filled level lies over the conduction edge or within 0.6 eV of it, so in a larger cell the band may take its electrons.", "In DD-PBE0 and HISS, the other charge is the stable one after that hop."], "note_on_the_runs": "A run of rough relaxations has up to four, with the time of all and the steps of the longest.", "run_times": ["rough r²SCAN relaxations of a search, in our DFT code, 29 runs (161 to 162 atoms): 48 to 865 s each on 8 vCPUs (AMD EPYC).", "relaxations with a learned potential, and not DFT, 2 runs (161 atoms): 6 s each on one shared H100.", "r²SCAN relaxation and single point, in our DFT code, 6 runs (161 to 162 atoms): 234 to 547 s each on 8 vCPUs (AMD EPYC).", "single points in HSE06, DD-PBE0, HISS, with the search for lower states, in our DFT code, 4 runs (161 to 162 atoms): 45 to 111 s each on one H200.", "HSE06 relaxation and single point, in our DFT code, 4 runs (161 to 162 atoms): 23 to 64 s each on one H200.", "rough r²SCAN relaxations of a search, in our DFT code, 3 runs (161 atoms): 134 to 384 s each on 4 vCPUs (AMD EPYC, Intel Xeon).", "the molecule O₂ in each method, in our DFT code (2 atoms): 44 s on one H200.", "r²SCAN force constants by finite differences, in our DFT code (162 atoms): 233 s on 8 vCPUs (AMD EPYC).", "single points in r²SCAN, HSE06, DD-PBE0, HISS, with the search for lower states, in our DFT code (162 atoms): 122 s on one H200.", "single points in HSE06, with the search for lower states, in our DFT code (162 atoms): 38 s on one H200."]}